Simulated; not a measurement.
{"formula": "AlF3", "space_group": "P4/nmm", "property": "electronic permittivity and Born charges", "method": {"name": "HSE06 perturbation theory, with the ions held, on the structure from r²SCAN", "program": "dft", "known_error": "In our tests of HSE06 on 19 crystals without moments, the electronic permittivity was typically 2% from the measured one, and at worst 35% too low."}, "notes": ["The indices and the reflectance, at normal incidence, hold well below the gap and above the vibrations, and the polarisability is by Clausius and Mossotti's relation. A single permittivity is a mean over directions, and the single index and the reflectance follow from the mean electronic permittivity. The principal indices are listed lowest first, and the birefringence is their spread.", "Tensors have x along a and y in the plane of a and b, and a Born tensor is that of the atom at its site's listed position, with a row for each direction of the field. An element's sites are numbered in the structure's order.", "The structure's stability wasn't tested in HSE06.", "The remaining notes are on the crystal's structure and ground state.", "A real form can lie above another if it is made at high pressure or temperature. DFT can also misrank two forms, as r²SCAN puts rutile above anatase, and hcp Co above bcc.", "The gap of a halide in r²SCAN is typically 25 to 35% too narrow, by our tests."], "values": {"electronic_permittivity": 1.83, "refractive_index": 1.35, "principal_refractive_indices": [1.351, 1.353, 1.353], "birefringence": 0.003, "reflectance_below_the_gap": 0.022, "electronic_polarisability_Å3_per_formula_unit": 2.42, "electronic_permittivity_tensor": [[1.83, 0, 0], [0, 1.83, 0], [0, 0, 1.82]], "born_charges_e": [{"site": "Al1", "mean": 3.01}, {"site": "Al2", "mean": 2.99, "tensor": [[2.96, 0, 0], [0, 2.96, 0], [0, 0, 3.03]]}, {"site": "Al3", "mean": 3.01, "tensor": [[3.06, 0.1, -0.09], [0.1, 3.06, -0.09], [-0.15, -0.15, 2.92]]}, {"site": "Al4", "mean": 2.93, "tensor": [[2.83, 0, 0], [0, 3.02, -0.17], [0, -0.2, 2.93]]}, {"site": "F1", "mean": -1.01, "tensor": [[-0.67, 0, 0], [0, -0.67, 0], [0, 0, -1.71]]}, {"site": "F2", "mean": -0.99, "tensor": [[-0.72, 0, 0], [0, -0.72, 0], [0, 0, -1.52]]}, {"site": "F3", "mean": -0.95, "tensor": [[-0.66, 0, 0], [0, -1.43, 0], [0, 0, -0.78]]}, {"site": "F4", "mean": -0.97, "tensor": [[-0.9, -0.13, -0.29], [-0.13, -0.9, -0.29], [-0.29, -0.29, -1.09]]}, {"site": "F5", "mean": -0.98, "tensor": [[-0.67, 0, 0], [0, -1.56, 0.14], [0, 0.12, -0.72]]}, {"site": "F6", "mean": -1.01, "tensor": [[-1.14, -0.45, -0.1], [-0.45, -1.14, -0.1], [-0.1, -0.1, -0.74]]}, {"site": "F7", "mean": -1.0, "tensor": [[-0.77, -0.17, -0.17], [-0.15, -1.15, -0.45], [-0.15, -0.46, -1.08]]}]}, "measured": ["Measured on AlF3 (triclinic): refractive index 1.38 (at 589 nm).", "Measured on AlF3 (R-3c): refractive index 1.376."], "structure": {"origin_choice": 2, "cell": {"a": 10.2, "c": 7.188}, "sites": [["Al", "2c", 0.25, 0.25, 0.0907], ["Al", "2c", 0.25, 0.25, 0.5876], ["Al", "4d", 0, 0, 0], ["Al", "8i", 0.25, 0.5864, 0.6715], ["F", "2c", 0.25, 0.25, 0.3378], ["F", "2c", 0.25, 0.25, 0.8412], ["F", "4f", 0.75, 0.25, 0.2448], ["F", "8h", 0.1267, 0.8733, 0.5], ["F", "8i", 0.25, 0.0764, 0.5887], ["F", "8j", 0.1212, 0.1212, 0.0909], ["F", "16k", 0.0516, 0.6225, 0.1629]], "relaxed_in": "r²SCAN", "starting_structure": "a measured one from the Crystallography Open Database"}, "ground_state": {"method": "r²SCAN", "program": "dft", "energy_above_hull_meV_per_atom": 23, "magnetic_order": "none"}, "notes_on_the_results": {"notes": ["The remaining notes are on the crystal's structure and ground state.", "The crystal lies 23 meV per atom above another structure of this formula, a measured one (COD 1000467) in space group R-3c."]}, "run_times": {"this_property": ["HSE06 single point (64 atoms, 4 k-points): 17 s on 16 vCPUs (AMD EPYC).", "HSE06 DFPT permittivity and Born charges with their ground state (64 atoms, 4 k-points, further k-points of its own for the field's response): 42 s on 32 vCPUs (AMD EPYC).", "Together these used 27 vCPU-minutes."]}}